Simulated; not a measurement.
{"formula": "BaCoTeO6", "space_group": "C2", "property": "lattice thermal conductivity", "of": {"temperature_K": 300}, "method": {"name": "the phonons' Boltzmann equation with three-phonon, four-phonon and isotope scattering but none by spins, and wave-like tunnelling between branches, on forces from r²SCAN+U", "program": "The DFT code, phono3py 4.13 and FourPhonon 1.3, with our own scripts for the force constants", "known_error": "In our test of r²SCAN near 300 K on 44 crystals that are bonded in three dimensions, it lay typically 13% above single crystals' measured values and 50% above polycrystals', and one in ten was off by a factor of 2. None of those was a metal or a magnet, or held hydrogen."}, "notes": ["The crystal is taken as perfectly ordered, and any mixing of its elements on one kind of site, as in a solid solution, would usually lower the conductivity, and greatly if their masses differ widely.", "The conductivity is a mean over directions, for the perfect lattice as it is at 0 K, whether or not that survives to this temperature.", "The force constants were fitted to the forces in 78 randomly displaced supercells, with Born charges found by perturbation theory with PBEsol+U, on the crystal as relaxed in that, with a U of 3.32 eV on Co.", "The forces are those of the antiferromagnetic state that was calculated, at 0 K. Heat that the spins carry is left out, and so is their scattering of phonons. That scattering would lower the lattice's part, above all where the spins are disordered. In our test at 300 K, MnF₂, MnO and MnTe, and NiO and Fe₂O₃ with a U, came out at 0.7 to 1.4 times their measured conductivities, but Cr₂O₃ at 3.4 times.", "The strongest bonds set the cubic forces' share, which says little of a loosely held atom.", "The carriers' medians are weighted by the heat that each mode carries, and that of the free path needn't be the product of the other two. These medians follow whichever modes still carry the heat, so more scattering can raise them.", "Branches are counted from the lowest at each wavevector.", "The phonons' mesh has 990 wavevectors, and a listed mode's share of the heat is that of all its equivalent wavevectors together. The modes nearest Γ also stand for the longer waves that the mesh misses, so their shares, and those of the lowest frequencies, depend on the mesh.", "Tunnelling between branches is in the conductivity, and is left out of the shares of the heat and of the medians.", "An element's sites are numbered in the order in which the structure lists them.", "The heat capacity and the diffusivity too are the vibrations' alone.", "Wavevectors q are in the reciprocal axes of the conventional cell.", "The values leave out spin–orbit coupling.", "The remaining notes are on the crystal's structure and ground state.", "The crystal's structure is within 0.1 Å of space group P312.", "In our tests on oxides, the gap in r²SCAN with a U missed measured ones by 0.5 eV on average, and was about as often too wide as too narrow.", "r²SCAN+U can choose the wrong magnetic order, or give one to a crystal that really has none.", "With a U, an order of the d orbitals can distort a crystal far more than it really does."], "caution": "Some of these results are doubtful; see the notes after them.", "structure": {"cell": {"a": 5.086, "b": 8.734, "c": 5.837, "beta": 90.56}, "sites": [["Ba", "2a", 0, 0, 0], ["Co", "2b", 0, 0.6698, 0.5], ["Te", "2b", 0, 0.3325, 0.5], ["O", "4c", 0.1124, 0.5029, 0.6855], ["O", "4c", 0.1875, 0.8032, 0.685], ["O", "4c", 0.1967, 0.1903, 0.6862]], "relaxed_in": "r²SCAN+U (U = 2.3 eV on Co)", "starting_structure": "a calculated one from the Alexandria database"}, "values": {"conductivity_W_per_m_K": 6.0, "conductivity_by_axis_W_per_m_K": {"a": 7.5, "b": 6.3, "c": 4.3}, "isotopically_pure_conductivity_W_per_m_K": 6.1, "conductivity_in_100_nm_grains_W_per_m_K": 4.3, "conductivity_by_axis_within_one_100_nm_grain_W_per_m_K": {"a": 5.6, "b": 4.7, "c": 2.6}, "frequency_below_which_heat_is_carried_in_100_nm_grains_cm-1": {"50%": 71, "90%": 233}, "percent_of_heat_by_the_lowest_three_branches_in_100_nm_grains": 64, "lattice_thermal_diffusivity_mm2_per_s": 2.8, "isochoric_heat_capacity_MJ_per_m3_K": 2.14, "heat_carriers": {"median_free_path_nm": 26, "median_speed_km_per_s": 2.7, "median_lifetime_ps": 11, "percent_of_heat_capacity_that_carries_half_the_heat": 1.9}, "frequency_below_which_heat_is_carried_cm-1": {"50%": 62, "90%": 178}, "percent_of_heat_by_frequency_cm-1": {"0 to 50": 34, "50 to 100": 42, "100 to 150": 8, "150 to 200": 8, "200 to 250": 1, "250 to 300": 3, "over 300": 4}, "percent_of_heat_by_branch": {"1": 21, "2": 24, "3": 28, "4": 4, "5": 4, "6": 8, "7 to 27": 11}, "modes_that_carry_the_most_heat": [{"branch": 3, "at": "q = (0, 0, 1/9)", "equivalent_wavevectors": 2, "frequency_cm-1": 32, "speed_km_per_s": 4.9, "lifetime_ps": 74, "percent_of_heat": 3.3}, {"branch": 3, "at": "q = (1/11, 0, 0)", "equivalent_wavevectors": 2, "frequency_cm-1": 38, "speed_km_per_s": 6.0, "lifetime_ps": 50, "percent_of_heat": 3.2}, {"branch": 3, "at": "q = (0, 1/5, 0)", "equivalent_wavevectors": 2, "frequency_cm-1": 47, "speed_km_per_s": 5.8, "lifetime_ps": 39, "percent_of_heat": 3.1}, {"branch": 3, "at": "q = (1/11, 1/5, 0)", "equivalent_wavevectors": 4, "frequency_cm-1": 58, "speed_km_per_s": 5.2, "lifetime_ps": 24, "percent_of_heat": 2.4}, {"branch": 2, "at": "q = (1/11, 0, 1/9)", "equivalent_wavevectors": 2, "frequency_cm-1": 27, "speed_km_per_s": 3.1, "lifetime_ps": 130, "percent_of_heat": 2.0}, {"branch": 3, "at": "q = (0, 1/5, 1/9)", "equivalent_wavevectors": 4, "frequency_cm-1": 53, "speed_km_per_s": 5.3, "lifetime_ps": 18, "percent_of_heat": 1.9}, {"branch": 3, "at": "q = (1/11, 1/5, −1/9)", "equivalent_wavevectors": 4, "frequency_cm-1": 67, "speed_km_per_s": 5.0, "lifetime_ps": 15, "percent_of_heat": 1.2}, {"branch": 3, "at": "q = (1/11, 1/5, 1/9)", "equivalent_wavevectors": 4, "frequency_cm-1": 57, "speed_km_per_s": 4.4, "lifetime_ps": 18, "percent_of_heat": 1.1}], "heat_capacity_weighted_anharmonic_linewidth_percent_of_frequency": 1.6, "cubic_forces_at_classical_thermal_displacements_percent_of_harmonic": 15, "four_phonon_percent_of_heat_carrying_phonons_scattering": 5, "tunnelling_percent_of_conductivity": 3}, "ground_state": {"method": "r²SCAN+U", "program": "dft", "energy_above_hull_meV_per_atom": 3, "magnetic_order": "antiferromagnetic"}, "notes_on_the_results": {"notes": ["Those differ slightly, which adds to the error of any difference between the runs, and can by itself fail a check.", "The conductivity would be 6% higher without four-phonon scattering, and unchanged in the relaxation-time approximation.", "Our own correction for the longest sound waves, which phono3py's mesh samples poorly, gives 11% of the conductivity.", "The grains' walls are taken to scatter every phonon. The conductivity in grains includes 0.18 W/(m K) of tunnelling, which was calculated again with the walls' scattering added to the modes' widths. The values by axis within one grain include tunnelling.", "By the fitted force constants, the lowest optical mode at Γ is 92 cm⁻¹, moving the atoms mostly along b, with 67% of its kinetic energy on Ba, 15% on Te and 12% on O; and the lowest mode of the waves that double the cell, at q = (1/2, 1/2, 1/2), is 52 cm⁻¹, with 47% of its kinetic energy on Ba, 22% on O (10% on O1) and 22% on Te. A mode can be low because its atoms are heavy, so these shares needn't show which atom is held most loosely.", "A separate calculation of its harmonic spectrum, by frozen waves, found no imaginary mode at its own wavevectors.", "The remaining notes are on the crystal's structure and ground state.", "The crystal's relaxation began in space group P312 with 9 atoms in the primitive cell, and didn't keep that symmetry."]}, "run_times": {"this_property": ["Drawing of randomly displaced supercells: 2 s on 4 vCPUs (AMD EPYC).", "r²SCAN+U single point, 80 runs (spin-polarised): from 21 s (54 atoms, 8 k-points) to 11 min (90 atoms, 18 k-points) on 16 vCPUs, summing to 2.5 h.", "r²SCAN+U single point, with its SCF unconverged, 2 runs (90 atoms, spin-polarised): 15 min (2×2×2 k-mesh) and 16 min (8 k-points) on 16 vCPUs (AMD EPYC).", "r²SCAN+U single point, 2 runs (90 atoms, spin-polarised): 29 min (8 k-points) and 37 min (2×2×2 k-mesh) on 32 vCPUs.", "PBEsol+U single point, 4 runs (18 atoms, spin-polarised): from 16 s (24 k-points, light settings) to 19 s (36 k-points) on 4 vCPUs (AMD EPYC), summing to 68 s.", "PBEsol+U single point (18 atoms, 144 k-points, spin-polarised): 16 s on 16 vCPUs (AMD EPYC).", "PBEsol+U search for the lowest filling of the orbitals, 2 runs (18 atoms, 12 k-points, spin-polarised, light settings): 11 to 53 s each on 4 vCPUs (AMD EPYC).", "PBEsol+U relaxation (18 atoms, 36 k-points, spin-polarised, 9 steps): 25 s on 16 vCPUs (Intel Xeon).", "PBEsol+U single point with band energies, 2 runs (18 atoms, 144 k-points, spin-polarised): 16 s (bands at 5 k-points) and 31 s (bands at 86 k-points) on 16 vCPUs (AMD EPYC).", "PBEsol+U DFPT permittivity and Born charges with their ground state (18 atoms, 96 k-points, further k-points of its own for the field's response, spin-polarised): 73 s on 16 vCPUs (AMD EPYC).", "phono3py and FourPhonon, phonon Boltzmann transport with three-phonon scattering and randomly sampled four-phonon processes, after a fit of force constants to given forces (9 atoms, 990 three-phonon q-points): 5.2 min on 16 vCPUs (Intel Xeon).", "Together these used 86 vCPU-hours."]}}